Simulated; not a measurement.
{"formula": "Mg2Pb", "space_group": "Fm-3m", "property": "Seebeck coefficient against doping and temperature", "of": {"carriers": "electrons"}, "method": {"name": "Boltzmann equation at a constant relaxation time, on HSE06's bands with spin–orbit coupling", "program": "The DFT code and BoltzTraP2 26.3.1", "known_error": "In our tests on five undoped semimetals at 300 K, it had the wrong sign in two, and missed the measured coefficients by 8 to 79 μV/K, while it gave another, Fe₂VAl, a false gap of about 1 eV. In later tests with the DFT code on ScAs and WSi₂, whose bands overlap by over 1 eV, it had the right signs, and missed their small coefficients by up to 7 μV/K. Our only test on a doped crystal whose bands overlap by over 0.1 eV in r²SCAN was Cu₃SbSe₄, which is really a semiconductor, and there it missed measured coefficients by up to 370 μV/K. Our tests had bands that were fitted to HSE06's levels at fewer k-points."}, "notes": ["Each mass is that of one parabolic band with as many electrons and the same conductivity or Seebeck coefficient. Those are of the electrons alone, and count the undoped crystal's own among them.", "While one sign of carrier conducts, the coefficient depends on how the relaxation time changes with energy, and not on its length. The second set of values has scattering in proportion to the density of states, which in doped crystals missed measurements by more, nearly always falling short, and sometimes had the wrong sign. Among undoped semimetals it had the measured sign in CoSi, NbP, NbAs, TaAs and ScAs, but on r²SCAN's bands not in Fe₂VAl.", "Doping only moves the Fermi level in the static crystal's bands, which is crude at 10²¹ per cm³. Phonon drag and polarons are left out, and whether the crystal can be so doped or so heated isn't calculated.", "The remaining notes are on the crystal's structure and ground state.", "Without spin–orbit coupling, the gap in r²SCAN of a compound of Pb, Bi or Po can be far wider than the real one, as it is in PbTe and Bi₂Te₃.", "With spin–orbit coupling a gap in r²SCAN is usually too narrow, so it needn't be nearer the real one than the gap without."], "caution": "Some of these results are doubtful; see the notes after them.", "structure": {"cell": {"a": 6.83}, "sites": [["Mg", "8c", 0.25, 0.25, 0.25], ["Pb", "4a", 0, 0, 0]], "relaxed_in": "r²SCAN", "starting_structure": "a measured one from the Crystallography Open Database"}, "values": {"net_doping_per_cm3": [1e+18, 1e+19, 1e+20, 1e+21], "seebeck_coefficient_microvolt_per_K": {"300 K": [-45, -47, -58, -40], "600 K": [-66, -69, -87, -77], "900 K": [-78, -80, -100, -107]}, "seebeck_coefficient_with_scattering_by_density_of_states_microvolt_per_K": {"300 K": [20, 17, -8, -27], "600 K": [28, 26, 6, -47], "900 K": [22, 21, 8, -57]}, "conductivity_over_relaxation_time_1e18_per_ohm_m_s": {"300 K": [22, 23, 28, 110], "600 K": [27, 28, 32, 110], "900 K": [34, 35, 39, 110]}, "undoped_seebeck_coefficient_microvolt_per_K": {"300 K": -45, "600 K": -66, "900 K": -77}, "undoped_seebeck_coefficient_with_scattering_by_density_of_states_microvolt_per_K": {"300 K": 21, "600 K": 28, "900 K": 22}, "undoped_conductivity_over_relaxation_time_1e18_per_ohm_m_s": {"300 K": 22, "600 K": 27, "900 K": 34}, "undoped_carriers_of_each_sign_per_cm3": {"300 K": 1.1e+20, "600 K": 1.3e+20, "900 K": 1.7e+20}, "fermi_level_above_the_conduction_band_bottom_eV": {"300 K": [0.09, 0.09, 0.12, 0.31], "600 K": [0.07, 0.07, 0.11, 0.3], "900 K": [0.05, 0.05, 0.08, 0.29]}, "conductivity_mass_in_electron_masses": {"300 K": [0.27, 0.27, 0.27, 0.26], "600 K": [0.26, 0.26, 0.26, 0.26], "900 K": [0.26, 0.26, 0.26, 0.26]}, "seebeck_mass_in_electron_masses": {"300 K": [1.2, 1.2, 1.3, 1.4], "600 K": [1.3, 1.3, 1.3, 1.4], "900 K": [1.4, 1.4, 1.4, 1.5]}, "highest_power_factor_over_relaxation_time_1e10_W_per_m_K2_s": {"300 K": 18, "600 K": 67, "900 K": 130}, "doping_at_that_power_factor_per_cm3": {"300 K": 7e+20, "600 K": 1e+21, "900 K": 1e+21}, "seebeck_coefficient_at_that_power_factor_microvolt_per_K": {"300 K": -46, "600 K": -77, "900 K": -107}, "overlap_of_these_bands_eV": 0.31}, "ground_state": {"method": "r²SCAN", "program": "dft", "energy_above_hull_meV_per_atom": 0, "magnetic_order": "none"}, "notes_on_the_results": {"notes": ["Those differ slightly, which adds to the error of any difference between the runs, and can by itself fail a check.", "HSE06's levels were calculated at every k-point. A rough fit to them, from r²SCAN's bands, served only to choose the first of those k-points.", "The bands have an overlap of 0.31 eV, against an overlap of 0.20 eV in r²SCAN with spin–orbit coupling. A narrow gap or an overlap can change much with the method, and these results with it.", "Within 0.3 eV of their bottom, the conduction bands have minima at X (3 valleys) and at X (3 valleys, 0.09 eV higher). Valleys with a barrier of under 15 meV between them count as one. Where two bands cross, the interpolation can make the crossing look like a valley.", "The sums count the calculated bands' states within 1.2 eV of the band edges, with BoltzTraP2's limit on the Fermi function's argument (fd._FD_XMAX) set to 60. For the second set, our script finds the mean squared velocity at each energy in bins of 0.005 meV, on up to eight randomly shifted k-meshes.", "BoltzTraP2 interpolated the bands from 569 k-points that symmetry leaves distinct, and misses further points near the edges by about 1 meV. As a check, the sums were repeated with those further points in the interpolation, and on a coarser mesh of the interpolated bands, each time with other random shifts. That changes the given tables of Seebeck coefficients and conductivities by 1% or less, with a coefficient's size taken as at least 86 μV/K and at most 500.", "The undoped crystal's own electrons and holes change the coefficient by 10 μV/K or more up to 10²⁰ per cm³ at 300 K, up to 10²⁰ at 600 K and up to 10²⁰ at 900 K, and the second set's often at heavier doping and lower temperature too. Those values hang on the overlap, and on giving electrons and holes the same relaxation time.", "The undoped values hang on the overlap, and the coefficient above all on the assumption that electrons and holes have the same relaxation time. At 300, 600 and 900 K the two sets disagree even in its sign, so the bands alone don't settle it.", "The highest power factor is sought among the dopings of 10¹⁷ to 10²¹ per cm³ that give the coefficient the carriers' own sign, and leave the Fermi level within 0.5 eV of the overlap. At 600 and 900 K it is still rising at one of those limits. At 300 and 600 K its coefficient is under 100 μV/K in size, so the carriers' own conduction of heat would leave a poor thermoelectric.", "The remaining notes are on the crystal's structure and ground state.", "Spin–orbit coupling takes the ground state's density of states at the Fermi level from 0.00 to 0.05 per eV per atom."]}, "run_times": {"this_property": ["r²SCAN+SOC single point with band energies, 5 runs (3 atoms, 6×6×6 k-mesh): from 7 s (bands at 29 k-points) to 16 s (bands at 116 k-points) on 4 vCPUs, summing to 48 s.", "r²SCAN+SOC single point with band energies, 2 runs (3 atoms, 6×6×6 k-mesh): 6 s (bands at 197 k-points) and 6 s (bands at 246 k-points) on 16 vCPUs (AMD EPYC).", "Gaussian-process model of a hybrid's correction to the bands, 4 runs: 2 to 3 s each on 4 vCPUs (AMD EPYC), summing to 9 s.", "HSE06+SOC single point with band energies, 3 runs (3 atoms, 5×5×5 k-mesh, light settings): from 21 s to 25 s (both of those: bands at 20 k-points) on 16 vCPUs (AMD EPYC), summing to 70 s.", "HSE06+SOC single point with band energies, 4 runs (3 atoms, 5×5×5 k-mesh, light settings): from 76 s (bands at 10 k-points) to 23 min (bands at 203 k-points) on 16 vCPUs (Intel Xeon), summing to 61 min.", "BoltzTraP2, band interpolation and Boltzmann transport, 3 runs (3 atoms, 4 bands): from 36 s (609 irreducible k-points) to 64 s (569 irreducible k-points) on 4 vCPUs (AMD EPYC), summing to 2.3 min.", "BoltzTraP2, band interpolation and search for valleys (3 atoms, 4 bands, 569 irreducible k-points): 40 s on 4 vCPUs (AMD EPYC).", "Together these used 17 vCPU-hours."]}}